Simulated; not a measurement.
{"subject": "Diffusion of one O adatom on W(100)", "series": ["Adatoms on W(100), in which the adatom changes", "O adatoms on metals' bcc (100) faces, in which the substrate's metal changes"], "substrate": "The cell has W₉₆ and one adatom, in 12.65 × 12.65 Å at 90°, and is 23.4 Å high. It was cut from the bcc crystal (a = 3.162 Å in r²SCAN+rVV10), and its lowest 32 atoms are held. The clean slab was relaxed in each semilocal method, also from one random shake, after which it distorted by up to 0.27 Å in r²SCAN+rVV10 (which lowers the cell by 1.60 eV). Each method keeps its own lowest structure, and the others' began from r²SCAN+rVV10's. No other reconstruction was tried, whatever the real face does.", "method": {"r²SCAN+rVV10": "Plane-wave PAW in the DFT code, with a cutoff of 570 eV (the middle of a smooth one), 3 × 3 k-points centred on Γ, Gaussian smearing of 0.15 eV extrapolated to zero, and a dipole correction. Sites and saddles were run without spin, unless a test of each found a lower magnetic state. Each site and saddle is converged to 0.03 eV/Å on DFT's own forces, and each saddle's DFT curvature along its path is negative or nearly zero, unless a doubt says otherwise. Forces had an SCF tolerance of 1e-6 eV an atom, which is looser than the default. Each energy had the default, and the program's search for lower electronic states. In a magnetic slab that search keeps the order of the slab's moments.", "PBEsol": "Converged in the same way at its own lattice constant (-0.2%), with a cutoff of 510 eV. Its points began at r²SCAN+rVV10's, and it had no search of its own for other sites or paths.", "RPBE": "Converged in the same way at its own lattice constant (+1.1%), with a cutoff of 510 eV. Its points began at r²SCAN+rVV10's, and it had no search of its own for other sites or paths.", "search": "The learned potential PET-MAD-S v1.6.0, corrected to this case's 26 r²SCAN+rVV10 points, proposed the structures. From 9 unlike places it found 4 sites and traced 5 paths between sites. Exchange with the surface's atoms isn't covered. Every energy here is DFT's, but which sites a saddle joins, and the stability of each point in other directions, rest on that corrected potential.", "left_out": "The energies have no zero-point or thermal part, and no spin–orbit coupling. The cell is neutral, and the surface has no defects but those named."}, "known_errors": ["Against 87 measured barriers on flat faces, mostly of metals, r²SCAN+rVV10's median error is 26% (0.08 eV), more often too high than too low, which misses our mark of 20%. Between cases that share an adatom or a substrate and differ by over 0.1 eV, it has the right order in 169 of 186 pairs, with a mean error of 47% of the mean difference. The measurements have errors too, and those of different laboratories sometimes differ severalfold. On the 67 that all three have, the median errors are 25% in r²SCAN+rVV10, 26% in PBEsol and 19% in RPBE.", "Against 26 measured adsorption energies of metal atoms, nearly all on metals, r²SCAN+rVV10's median error is 26% (0.53 eV; always guessing the measured median gives 15%), and it binds too strongly in 21. That misses our mark of 10%.", "A harder search from other starts, begun on another potential, was made for 24 random cases of this sort. It changed none of 31 barriers by over 0.03 eV, and 2 more had a value in only one of the searches. Rearranged structures are only met by chance, and it met one over 0.1 eV below the usual search's lowest in 1 of those cases. In one its lowest site was 1.6 eV (20%) higher.", "In 15 random cases on flat metals, two more layers with a finer k-mesh and more vacuum changed barriers by a mean of 0.01 eV (2% of their mean size) and at most 0.03 eV, and adsorption energies by a mean of 0.04 eV (1% or less of their mean size) and at most 0.14 eV. In 1 case the larger cell gave no barrier. In one more the two cells' lowest sites were unlike structures, 2.8 eV apart.", "In 11 random cases on flat metals, a wider cell changed barriers by a mean of 0.01 eV (3% of their mean size) and at most 0.07 eV, and adsorption energies by a mean of 0.04 eV (1% of their mean size) and at most 0.11 eV. In one more the two cells' lowest sites were unlike structures, 1.1 eV apart."], "meanings": "An adsorption energy is from the clean slab and the free atom, and is negative where the atom binds. A barrier for hopping is the highest saddle on the lowest route that was found from the adatom's lowest site to a copy of it, less that site's energy. A structure counts as rearranged, and not as a site, if an atom of the slab has left its place, or if the adatom lies over 2 Å below where it would touch the slab from above (by covalent radii).", "doubts": ["Some of these results are doubtful; see the notes after them."], "energies_eV": {"barrier for hopping, in the easiest direction": {"r²SCAN+rVV10": 0.752, "PBEsol": 0.704, "RPBE": 0.515}, "barrier for hopping, in any other direction": {"r²SCAN+rVV10": 0.752, "PBEsol": 0.715, "RPBE": 0.57}, "adsorption energy": {"r²SCAN+rVV10": -7.31, "PBEsol": -7.705, "RPBE": -6.868}}, "agreement_between_methods": ["The barrier for hopping spans 0.237 eV among these 3 methods, or 36% of their mean size.", "The adsorption energy spans 0.837 eV among these 3 methods, or 11% of their mean size.", "They agree on the sign of each energy that more than one of them gives."], "rates_per_second": {"about": "At 25, 100, 250 and 400 °C, for crossing one copy of that saddle from the site that its barrier counts from, by transition-state theory with no tunnelling or recrossing. Every method takes r²SCAN+rVV10's prefactors, which treat the adatom alone, on a held slab, as a quantum harmonic oscillator. The prefactors haven't been checked against measurements, and an error of 0.1 eV in a barrier changes a rate 49-fold at 25 °C and 5.6-fold at 400 °C.", "hopping, in the easiest direction": {"prefactor": "1.2e13, 1.2e13, 1.3e13, 1.3e13 (from vibrations of 6.2, 11.8 and 18.1 THz at the site, and 3.8 and 25.9 THz across the saddle)", "r²SCAN+rVV10": "2.3e0, 8.5e2, 7.3e5, 3.0e7", "PBEsol": "1.5e1, 3.8e3, 2.1e6, 7.0e7", "RPBE": "2.3e4, 1.4e6, 1.4e8, 1.8e9", "fastest_over_slowest": "1.0e4, 1.6e3, 1.9e2, 59"}, "hopping, in any other direction": {"prefactor": "1.2e13, 1.2e13, 1.3e13, 1.3e13 (from vibrations of 6.2, 11.8 and 18.1 THz at the site, and 3.8 and 25.9 THz across the saddle)", "r²SCAN+rVV10": "2.3e0, 8.5e2, 7.3e5, 3.0e7", "PBEsol": "9.6e0, 2.7e3, 1.6e6, 5.8e7", "RPBE": "2.7e3, 2.4e5, 4.1e7, 7.0e8", "fastest_over_slowest": "1.2e3, 2.9e2, 57, 23"}}, "routes_in_r²SCAN+rVV10": {"barrier for hopping, in the easiest direction": "On the corrected potential the route has 2 moves, of 2.2 and 2.2 Å, and advances by (-3.2, -3.2) Å.", "barrier for hopping, in any other direction": "On the corrected potential the route has 2 moves, of 2.2 and 2.2 Å, and advances by (3.2, -3.2) Å."}, "sites_and_saddles_in_r²SCAN+rVV10": {"lowest site": {"place": "a bridge", "nearest_neighbours_A": "2 W at 1.93", "height_over_the_clean_slab's_outermost_atom_A": 1.45, "most_displaced_atom_of_the_slab": "W, by 0.13 Å", "adatom's_Bader_charge_e": -1.09, "adatom's_Hirshfeld_moment_muB": 0.0, "change_in_the_work_function_eV": 0.04, "atoms_around_the_adatom_A": "O 0.00 0.00 0.00; W 0.20 1.38 -1.32; W -0.20 -1.39 -1.32; W -1.60 0.01 -2.93; W 1.60 -0.01 -2.93; W 3.00 1.80 -1.47; W -3.00 -1.80 -1.47; W 3.38 -1.76 -1.45; W -3.38 1.76 -1.45"}, "saddle of the hop in the easiest direction": {"energy_over_the_lowest_site_eV": 0.752, "place": "0.5 Å from the site atop an atom", "nearest_neighbours_A": "1 W at 1.74", "height_over_the_clean_slab's_outermost_atom_A": 1.89, "most_displaced_atom_of_the_slab": "W, by 0.24 Å", "adatom's_Bader_charge_e": -0.97, "adatom's_Hirshfeld_moment_muB": 0.0, "cell's_moment_muB": 7.24, "change_in_the_work_function_eV": 0.15, "adatom's_rough_share_of_the_motion_along_the_path": 0.96, "atoms_around_the_adatom_A": "O 0.00 0.00 0.00; W 0.44 0.23 -1.67; W -2.41 -0.02 -1.91; W 0.76 3.09 -1.91; W -0.98 -1.48 -3.37; W 0.75 -3.24 -1.90; W -1.01 1.73 -3.37"}}, "clean_surface": {"work_function_eV": {"r²SCAN+rVV10": 4.43, "PBEsol": 4.42, "RPBE": 4.17}, "top_layer's_d_band_centre_from_the_Fermi_level_eV": {"r²SCAN+rVV10": {"W": 0.11}}, "largest_Hirshfeld_moment_of_an_atom_muB": {"r²SCAN+rVV10": 0.46, "PBEsol": 0.0, "RPBE": 0.0}}, "free_atom": {"moment_muB": {"r²SCAN+rVV10": 2.0, "PBEsol": 2.0, "RPBE": 2.0}}, "notes_on_the_results": {"doubts": ["For the clean slab, the program warned in r²SCAN+rVV10 that a lower electronic state was seen but not reached.", "For the clean slab, the program warned in r²SCAN+rVV10 of saddle point.", "The clean slab is magnetic in r²SCAN+rVV10 (up to 0.46 μB on an atom), but not in PBEsol and RPBE. That magnetism may be an error of the functional, which its values then carry."]}, "run_times": ["r²SCAN+rVV10 relaxation of a bulk metal in the DFT code (1 atoms): 9 s on 8 vCPUs (AMD EPYC).", "r²SCAN+rVV10 relaxation of a clean slab (96 atoms): 1,709 s on 16 vCPUs (AMD EPYC).", "search for sites and paths on the learned potential PET-MAD-S v1.6.0 (97 atoms): 121 s on 8 vCPUs (Intel Xeon).", "r²SCAN+rVV10 single points that steer the search in the DFT code, 3 runs (97 atoms): 103 to 563 s each on 16 vCPUs (AMD EPYC, Intel Xeon 6975P-C).", "search for sites and paths on the learned potential PET-MAD-S v1.6.0, corrected to the DFT points so far, 4 runs (97 atoms): 270 to 336 s each on 8 vCPUs (AMD EPYC).", "convergence of a site or saddle in the DFT code, with no result as it ran out of memory, 4 runs: 1,357 to 3,883 s each on 16 vCPUs (AMD EPYC, Intel Xeon).", "r²SCAN+rVV10 points that settle a minimum, and its search for lower states, in the DFT code (97 atoms): 1,269 s on 32 vCPUs (Intel Xeon).", "r²SCAN+rVV10 points that settle a saddle, and its search for lower states, in the DFT code, 3 runs (97 atoms): 3,662 to 5,493 s each on 32 vCPUs (AMD EPYC, Intel Xeon).", "single point of the clean slab, with no result as it ran out of memory: 5,068 s on 16 vCPUs (Intel Xeon).", "r²SCAN+rVV10 single point of a clean slab, with the search for lower states, in the DFT code (96 atoms): 11,080 s on 32 vCPUs (AMD EPYC 9755).", "r²SCAN+rVV10 states of a free atom in the DFT code (1 atoms): 51 s on 8 vCPUs (AMD EPYC).", "r²SCAN+rVV10 single points for the adatom's vibrations in the DFT code, 3 runs (97 atoms): 948 to 4,518 s each on 16 vCPUs (AMD EPYC, AMD EPYC 9755).", "PBEsol relaxation of a bulk metal in the DFT code (1 atoms): 8 s on 8 vCPUs (AMD EPYC).", "PBEsol relaxation of a clean slab, 2 runs (96 atoms): 51 to 537 s each on 16 vCPUs (AMD EPYC).", "PBEsol single point of a clean slab, with the search for lower states, in the DFT code (96 atoms): 2,981 s on 16 vCPUs (Intel Xeon).", "PBEsol states of a free atom in the DFT code (1 atoms): 16 s on 8 vCPUs (AMD EPYC).", "PBEsol points that settle a minimum, and its search for lower states, in the DFT code (97 atoms): 965 s on 16 vCPUs (AMD EPYC).", "PBEsol points that settle a saddle, and its search for lower states, in the DFT code, 2 runs (97 atoms): 2,129 to 2,138 s each on 16 vCPUs (AMD EPYC, Intel Xeon).", "RPBE relaxation of a bulk metal in the DFT code (1 atoms): 7 s on 8 vCPUs (AMD EPYC).", "RPBE relaxation of a clean slab, 2 runs (96 atoms): 40 to 506 s each on 16 vCPUs (AMD EPYC).", "RPBE single point of a clean slab, with the search for lower states, in the DFT code (96 atoms): 1,370 s on 16 vCPUs (AMD EPYC 9755).", "RPBE states of a free atom in the DFT code (1 atoms): 16 s on 8 vCPUs (AMD EPYC).", "RPBE points that settle a minimum, and its search for lower states, in the DFT code (97 atoms): 666 s on 16 vCPUs (AMD EPYC).", "RPBE points that settle a saddle, and its search for lower states, in the DFT code, 2 runs (97 atoms): 1,373 to 2,016 s each on 16 vCPUs (AMD EPYC, Intel Xeon)."]}